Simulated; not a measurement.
{"series": "Scattering at Mo(111), with one point defect in a cell", "what_changes": "the defect", "about": "These values are gathered from the members' own records, and the series may have further members that aren't given here. A pair of members is compared in the methods that have both. The methods disagree on it if two put it in opposite orders, each by more than any stated margin, and it's otherwise too close to tell if one is within that margin. Signs are counted likewise. A percentage is null where the mean size is within the margin. Agreement between methods doesn't show that they're right.", "quantities": [{"quantity": "drift_lost", "methods_and_checks": ["Plane-wave PAW DFT in the DFT code gave the probabilities with which the face reflects each Bloch state at the Fermi level of a half-infinite crystal into each other one. Boltzmann's equation then gave what that costs a current along the face, with the crystal's own band velocities and one mean free path for all states. Nothing is fitted. Structures were relaxed in r²SCAN (with rVV10 under a sheet), in cells about 1 nm wide, but for steps and ordered layers. A learned potential first relaxed any defects and roughness, and annealed or melted any cover that was laid at random, which may have ordered. All methods share those structures. Faces and their endings were chosen by their geometry, and not by their energies. drift_lost is 0 for a face that keeps every electron's velocity along it, and 1 for a diffuse one, and it passes 1 where electrons are turned back. One minus it is the specularity that gives a thick film the same resistivity under Fuchs' boundary condition on this crystal's own Fermi surface. That isn't the one that the free-electron formula would fit, nor the share that keeps its wavevector. The added resistivity times the thickness is for one such face on a film that is much thicker than the mean free path, and doesn't depend on that path. Both are means over the current's directions in the face, unless one is named. A point defect's cross-section is the rise in drift_lost over the flat bare face's, times the area for each defect. The atoms are frozen. Left out are roughness on scales beyond the cell, any conduction by surface states or by a covering layer itself, collisions while an electron lingers at the face, and a thin film's own quantised bands. This method missed its lab check. The main method differed from 14 measured rises in resistivity of thin single-crystal films, of 6 elemental metals, by a factor of 1.8 on average (all too low), with a guessed roughness or cover and the other face diffuse. In the one magnet it was over fourfold too low. It differed from 12 measured effects of covering or roughening a face by a factor of 2.0 on average, and on differences between one metal's covers did hardly better than predicting none. Nearly all of those measurements are from one laboratory. No compound has a firm check. Earlier calculations of scattering at faces missed too. For adsorbates in eight small cells, a cutoff of 570 eV, a thicker slab and a denser self-consistent mesh each moved drift_lost by at most 1.5%, four times the summed k-points by at most 3% (but one bare face's by 7%), and a deeper and finer relaxation by at most 6%. Cells 1.5 times as wide moved it by at most 3% for four rough faces and by +13% for an oxidised one, and raised four lone adsorbates' cross-sections by 0 to 23%. A smearing of 0.2 eV can itself change a face's reflections. Quantum wave packets, in tight-binding models fitted to DFT, were run on wide unrelaxed films 4 to 10 nm thick, with a lifetime of 15 fs. Their rise over the bulk's resistivity was the following multiple of this model's for the same finite film: 1.07 to 1.4 for rough Cu(111) and Cu(100), 1.4 to 1.6 for rough Rh(111), 1.6 to 2.4 for rough Mo(100), 0.8 to 0.9 for flat Cu(111), 1.2 to 1.3 for flat Rh(111), and 1.6 to 1.9 for flat Mo(100). On flat Cu(100) they gave a rise of 2 to 4%, where this model gives under 0.5%."], "members": [{"member": "flat and bare", "r²SCAN": 0.957, "PBEsol": 0.956, "LAK": 0.948}, {"member": "one adsorbed C in the cell", "note": "It has one in each 155 Å².", "r²SCAN": 0.896, "PBEsol": 0.898, "LAK": 0.894}, {"member": "one adsorbed Cl in the cell", "note": "It has one in each 155 Å².", "r²SCAN": 0.961, "PBEsol": 0.963, "LAK": 0.957}, {"member": "one adsorbed F in the cell", "note": "It has one in each 155 Å².", "r²SCAN": 0.959, "PBEsol": 0.967, "LAK": 0.946}, {"member": "one adsorbed H in the cell", "note": "It has one in each 155 Å².", "r²SCAN": 0.946, "PBEsol": 0.945, "LAK": 0.947}, {"member": "one adsorbed N in the cell", "note": "It has one in each 155 Å².", "r²SCAN": 0.897, "PBEsol": 0.901, "LAK": 0.894}], "agreement": {"margin": 0.02, "all methods": {"on_each_member's_sign": {"agree": 6, "disagree": 0}, "on_each_pair's_order": {"agree": 8, "disagree": 0, "too_close_to_tell": 7}}, "PBEsol against r²SCAN": {"on_each_member's_sign": {"agree": 6, "disagree": 0}, "on_each_pair's_order": {"agree": 8, "disagree": 0, "too_close_to_tell": 7}, "mean_difference": 0.00233, "mean_absolute_difference_as_percent_of_the_mean_size": 0.3, "mean_absolute_difference_in_changes_between_members_as_percent_of_their_mean_size": 11.5}, "LAK against r²SCAN": {"on_each_member's_sign": {"agree": 6, "disagree": 0}, "on_each_pair's_order": {"agree": 8, "disagree": 0, "too_close_to_tell": 7}, "mean_difference": -0.005, "mean_absolute_difference_as_percent_of_the_mean_size": 0.6, "mean_absolute_difference_in_changes_between_members_as_percent_of_their_mean_size": 17.6}}}]}